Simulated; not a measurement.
{"formula": "Ag2PbSnBr6", "space_group": "R-3", "property": "spin–orbit splittings at the band edges", "method": {"name": "r²SCAN with spin–orbit coupling", "program": "dft", "known_error": "In our tests on 11 semiconductors with no atom heavier than tellurium, r²SCAN's split-off energies were typically 5% under the measured ones (in Carrier and Wei, arXiv:cond-mat/0403409), while its gaps are usually too narrow, and its spin splittings have had only one test against measurement (Sakano et al., arXiv:1205.3005)."}, "notes": ["The bands, and so the gap, were made self-consistent with spin–orbit coupling, with no atom moved.", "The crystal has an inversion, which with time reversal keeps every level twofold, so no band's spins are split.", "Coordinates of k are in the reciprocal axes of the conventional cell.", "The remaining notes are on the crystal's structure and ground state.", "r²SCAN+rVV10 puts Cu's and Ag's filled d levels too high, so such a compound's gap is typically 1 to 2 eV too narrow, and can close.", "With spin–orbit coupling a gap in r²SCAN+rVV10 is usually too narrow, so it needn't be nearer the real one than the gap without."], "caution": "The crystal's structure or ground state is in some doubt; see the notes after the results.", "values": {"r²SCAN_gap_without_the_coupling_eV": 2.34, "r²SCAN_gap_with_the_coupling_eV": 1.86, "valence_top_at": "Γ", "conduction_bottom_at": "Γ", "valence_spin_splitting_meV": 0, "valence_spin_splitting_coefficient_α_eV_Å": 0, "conduction_spin_splitting_meV": 0, "conduction_spin_splitting_coefficient_α_eV_Å": 0}, "structure": {"cell": {"a": 7.183, "c": 20.799}, "sites": [["Ag", "6c", 0, 0, 0.3315], ["Pb", "3a", 0, 0, 0], ["Sn", "3b", 0, 0, 0.5], ["Br", "18f", 0.0038, 0.3498, 0.9189]], "relaxed_in": "r²SCAN+rVV10", "starting_structure": "a calculated one from the Alexandria database"}, "ground_state": {"method": "r²SCAN+rVV10", "program": "dft", "energy_above_hull_meV_per_atom": 43, "magnetic_order": "none"}, "notes_on_the_results": {"notes": ["Without the coupling, the conduction edge at the zone-boundary point k = (0, 0.5, 1) has three levels within 909 meV. With it, the second pair of levels there lies 830 meV higher than the first, and the third 1.28 eV higher. The closest fit to one threefold level has a split-off energy of 782 meV. That doesn't count as a value, since levels so far apart may be unrelated, and fit by chance.", "Without the coupling, the valence edge isn't a threefold level that lies clear of the other bands, so it gets no split-off energy.", "The remaining notes are on the crystal's structure and ground state.", "The crystal's relaxation moved far from the starting structure.", "The crystal's relaxation began in space group R3 with 10 atoms in the primitive cell, and ended within 0.03 Å of the higher symmetry of space group R-3."]}, "run_times": {"this_property": ["r²SCAN single point, 2 runs (10 atoms): 9 s (162 k-points) and 11 s (50 k-points) on 4 vCPUs.", "r²SCAN single point with band energies, 2 runs (10 atoms, 50 k-points): 20 s (bands at 26 k-points) and 32 s (bands at 51 k-points) on 4 vCPUs (Intel Xeon).", "r²SCAN+SOC single point with band energies (10 atoms, 50 k-points, with a search for the band edges over many further k-points): 18 s on 16 vCPUs (Intel Xeon).", "Together these used 9.6 vCPU-minutes."]}}